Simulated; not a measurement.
{"formula": "BaCO3", "space_group": "C2/c", "property": "phonon spectrum", "method": {"name": "harmonic phonons by finite displacements in r²SCAN", "program": "The DFT code for the forces and phonopy 4.13 for the interpolation, with our own scripts for the force constants and sums", "known_error": "In our tests of r²SCAN on insulators without moments, the highest optical frequency at Γ, without any longitudinal shift, was typically 1.3% from the measured one (91 crystals) and the entropy at 298 K 1.2% (62), with nine in ten within about 6 and 4%, but one soft polar mode was 30% too low."}, "notes": ["The force constants are from frozen waves at 6 distinct wavevectors, on a superlattice that is at least 13 Å across.", "The LO–TO splitting is from Born charges and ε∞ found by perturbation theory with r²SCAN.", "The optical frequencies at Γ are without the shift of the longitudinal modes.", "The sums over the modes are given whether or not the crystal survives to each temperature, and leave out anharmonicity and thermal expansion.", "An instability between the calculated wavevectors could be missed, as could a weak one to a uniform strain.", "The Debye temperature is that of a Debye spectrum with the same mean frequency, and can lie far from the usual one, which rests on the sound waves.", "The dispersion's lines are in the reciprocal axes of the conventional cell, and run from Γ up to the wave that doubles the primitive cell. A point with * is interpolated, which is least sure for the lowest branches, and can make a real mode imaginary. At ζ = 0 the longitudinal modes have their shift for that direction.", "Wavevectors q are in the reciprocal axes of the conventional cell. After ≡ comes the shortest equivalent one.", "The remaining notes are on the crystal's structure and ground state.", "The gap in r²SCAN is typically 20 to 30% too narrow, by our tests."], "values": {"has_imaginary_modes": false, "highest_frequency_cm-1": 1533, "optical_frequencies_at_gamma_cm-1": [59, 64, 72, 74, 84, 84, 86, 96, 104, 106, 111, 121, 122, 135, 140, 144, 147, 156, 157, 162, 172, 175, 176, 179, 185, 193, 200, 201, 205, 230, 233, 249, 250, 688, 688, 690, 690, 692, 694, 697, 701, 861, 861, 862, 862, 1077, 1077, 1079, 1080, 1393, 1410, 1428, 1439, 1440, 1442, 1452, 1458], "highest_longitudinal_frequency_at_gamma_cm-1": 1533, "frequencies_at_zone_boundary_cm-1": {"q = (1, 0, 0) ≡ (0, 1, 0)": [31, 54, 66, 72, 74, 75, 77, 81, 96, 101, 110, 116, 121, 121, 125, 129, 138, 141, 141, 154, 159, 160, 164, 166, 166, 179, 190, 194, 198, 204, 210, 212, 227, 231, 253, 256, 687, 688, 689, 689, 689, 692, 694, 695, 861, 862, 862, 864, 1078, 1078, 1079, 1081, 1403, 1410, 1427, 1430, 1449, 1468, 1493, 1523], "q = (0, 0, 1/2)": [38, 38, 51, 51, 65, 65, 66, 66, 85, 85, 96, 96, 110, 110, 121, 121, 138, 138, 151, 151, 157, 157, 170, 170, 179, 179, 192, 192, 200, 200, 211, 211, 238, 238, 255, 255, 688, 688, 690, 690, 695, 695, 699, 699, 862, 862, 863, 863, 1078, 1078, 1078, 1078, 1420, 1420, 1439, 1439, 1442, 1442, 1457, 1457], "q = (1/2, 1/2, 0)": [39, 49, 61, 63, 68, 71, 78, 84, 91, 94, 104, 106, 114, 116, 121, 124, 139, 143, 146, 155, 156, 161, 162, 163, 172, 176, 182, 194, 194, 198, 218, 227, 230, 230, 254, 255, 688, 688, 689, 689, 692, 695, 696, 696, 861, 862, 863, 863, 1078, 1078, 1079, 1079, 1413, 1414, 1419, 1438, 1452, 1457, 1476, 1510], "q = (1/2, 1/2, 1/2)": [42, 50, 54, 62, 68, 77, 79, 81, 87, 95, 102, 114, 114, 118, 121, 129, 132, 138, 142, 149, 157, 159, 165, 171, 171, 177, 192, 192, 197, 209, 209, 226, 228, 235, 241, 262, 688, 688, 688, 690, 692, 693, 696, 697, 861, 861, 863, 865, 1077, 1078, 1079, 1080, 1408, 1411, 1430, 1432, 1443, 1452, 1474, 1488], "q = (1, 0, 1/2)": [53, 53, 66, 66, 73, 73, 81, 81, 87, 87, 114, 114, 123, 123, 133, 133, 135, 135, 151, 151, 157, 157, 164, 164, 173, 173, 196, 196, 201, 201, 216, 216, 228, 228, 253, 253, 687, 687, 688, 688, 691, 691, 694, 694, 862, 862, 864, 864, 1078, 1078, 1079, 1079, 1407, 1407, 1429, 1429, 1447, 1447, 1506, 1506]}, "dispersion_cm-1": {"(ζ, 0, 0)": {"ζ = 0": [0, 0, 0, 59, 64, 74, 75, 84, 84, 87, 96, 104, 106, 111, 121, 122, 135, 144, 147, 156, 157, 162, 171, 172, 175, 176, 179, 185, 198, 200, 205, 230, 233, 249, 250, 257, 688, 688, 690, 691, 692, 694, 697, 701, 861, 862, 862, 862, 1077, 1077, 1079, 1080, 1410, 1428, 1438, 1439, 1442, 1452, 1458, 1495], "ζ = 1/2*": [44, 47, 55, 69, 69, 72, 81, 81, 83, 96, 100, 105, 108, 120, 123, 124, 140, 142, 146, 154, 157, 158, 163, 169, 173, 182, 183, 188, 193, 205, 206, 228, 230, 237, 254, 256, 687, 687, 689, 689, 693, 693, 697, 697, 861, 861, 863, 863, 1077, 1078, 1079, 1079, 1414, 1415, 1420, 1437, 1445, 1460, 1481, 1506], "ζ = 1": [31, 54, 66, 72, 74, 75, 77, 81, 96, 101, 110, 116, 121, 121, 125, 129, 138, 141, 141, 154, 159, 160, 164, 166, 166, 179, 190, 194, 198, 204, 210, 212, 227, 231, 253, 256, 687, 688, 689, 689, 689, 692, 694, 695, 861, 862, 862, 864, 1078, 1078, 1079, 1081, 1403, 1410, 1427, 1430, 1449, 1468, 1493, 1523]}, "(0, ζ, 0)": {"ζ = 0": [0, 0, 0, 59, 64, 72, 77, 84, 84, 86, 96, 104, 111, 114, 121, 122, 135, 140, 145, 147, 156, 162, 163, 172, 176, 176, 179, 191, 193, 201, 205, 230, 233, 246, 249, 267, 688, 688, 690, 690, 692, 696, 697, 702, 861, 861, 862, 862, 1077, 1077, 1079, 1080, 1393, 1428, 1439, 1440, 1442, 1444, 1452, 1533], "ζ = 1/2*": [25, 35, 55, 64, 65, 76, 79, 85, 90, 96, 105, 109, 109, 117, 127, 128, 136, 137, 142, 150, 153, 162, 163, 166, 168, 177, 190, 192, 196, 202, 204, 227, 228, 238, 252, 260, 687, 689, 689, 690, 692, 694, 696, 697, 861, 862, 862, 863, 1076, 1077, 1080, 1082, 1397, 1422, 1431, 1433, 1450, 1455, 1471, 1528], "ζ = 1": [31, 54, 66, 72, 74, 75, 77, 81, 96, 101, 110, 116, 121, 121, 125, 129, 138, 141, 141, 154, 159, 160, 164, 166, 166, 179, 190, 194, 198, 204, 210, 212, 227, 231, 253, 256, 687, 688, 689, 689, 689, 692, 694, 695, 861, 862, 862, 864, 1078, 1078, 1079, 1081, 1403, 1410, 1427, 1430, 1449, 1468, 1493, 1523]}, "(0, 0, ζ)": {"ζ = 0": [0, 0, 0, 59, 64, 72, 74, 84, 84, 86, 96, 104, 106, 111, 121, 122, 135, 141, 147, 156, 157, 162, 165, 172, 175, 176, 179, 185, 200, 201, 205, 230, 233, 249, 250, 265, 688, 688, 690, 691, 692, 694, 697, 701, 861, 862, 862, 863, 1077, 1077, 1079, 1080, 1410, 1428, 1439, 1440, 1442, 1452, 1458, 1469], "ζ = 1/4*": [24, 24, 58, 58, 61, 67, 71, 80, 84, 87, 87, 96, 102, 114, 121, 122, 134, 145, 148, 151, 156, 163, 165, 167, 176, 182, 186, 189, 200, 201, 204, 229, 231, 245, 253, 260, 687, 688, 690, 690, 692, 697, 698, 699, 861, 862, 862, 863, 1077, 1077, 1079, 1079, 1412, 1431, 1434, 1438, 1444, 1448, 1456, 1465], "ζ = 1/2": [38, 38, 51, 51, 65, 65, 66, 66, 85, 85, 96, 96, 110, 110, 121, 121, 138, 138, 151, 151, 157, 157, 170, 170, 179, 179, 192, 192, 200, 200, 211, 211, 238, 238, 255, 255, 688, 688, 690, 690, 695, 695, 699, 699, 862, 862, 863, 863, 1078, 1078, 1078, 1078, 1420, 1420, 1439, 1439, 1442, 1442, 1457, 1457]}}, "density_of_states": {"bin_width_cm-1": 100, "percent_of_modes": [18, 31, 11, 0, 0, 0, 13, 0, 7, 0, 7, 0, 0, 0, 12, 1]}, "mean_frequency_cm-1": 500, "mean_frequency_by_element_cm-1": {"Ba": 98, "C": 996, "O": 468}, "debye_temperature_of_the_mean_frequency_K": 959, "widest_gap_cm-1": 420, "branch_groups": [{"branches": 36, "range_cm-1": [0, 267], "kinetic_energy_percent": {"O": 60, "Ba": 33}}, {"branches": 8, "range_cm-1": [687, 702], "kinetic_energy_percent": {"O": 92}}, {"branches": 4, "range_cm-1": [861, 868], "kinetic_energy_percent": {"C": 79, "O": 21}}, {"branches": 4, "range_cm-1": [1076, 1082], "kinetic_energy_percent": {"O": 100}}, {"branches": 8, "range_cm-1": [1393, 1533], "kinetic_energy_percent": {"C": 73, "O": 27}}], "zero_point_energy_meV_per_atom": 92.9, "vibrational_free_energy_meV_per_atom": {"50 K": 92, "100 K": 90, "200 K": 76, "298 K": 55, "600 K": -40, "1000 K": -216}, "vibrational_entropy_J_per_K_mol_atoms": {"50 K": 2.9, "100 K": 8.5, "200 K": 17.1, "298 K": 23.3, "600 K": 36.4, "1000 K": 47.8}, "isochoric_heat_capacity_J_per_K_mol_atoms": {"50 K": 5.4, "100 K": 10.5, "200 K": 14.3, "298 K": 16.6, "600 K": 20.9, "1000 K": 23.1}, "isochoric_specific_heat_at_298_K_J_per_g_K": 0.42, "mean_on_site_force_constant_N_per_m": {"Ba": 98, "C": 877, "O": 367}, "rms_displacement_along_one_axis_at_298_K_Å": {"Ba": 0.105, "C": 0.11, "O": 0.143}, "rms_displacement_along_one_axis_at_0_K_Å": {"Ba": 0.039, "C": 0.056, "O": 0.071}, "rms_displacement_by_axis_at_298_K_Å": {"Ba": {"a": 0.109, "b": 0.1, "c": 0.107}, "C": {"a": 0.108, "b": 0.113, "c": 0.112}, "O": {"a": 0.158, "b": 0.133, "c": 0.155}}}, "measured": ["Measured on BaCO3 (witherite, Pnma): heat capacity 85.4 J/(mol K) (298.15 K).", "Measured on BaCO3 (Pnma): heat capacity 85.35 J/(mol K) (298 K).", "Measured on BaCO3 (Pnma): highest zone-centre phonon 1520 cm⁻¹ (unpolarised Raman).", "Measured on BaCO3 (witherite, Pnma): standard entropy 112.1 J/(mol K), or 22.42 J/(K·mol of atoms) (298.15 K).", "Measured on BaCO3 (Pnma): standard entropy 112 J/(mol K), or 22.4 J/(K·mol of atoms) (298 K).", "Measured on BaCO3 (Pnma): standard entropy 112.1 J/(mol K) (298.15 K, evaluated compilation)."], "structure": {"cell": {"a": 9.045, "b": 10.415, "c": 7.331, "beta": 112.7}, "sites": [["Ba", "4e", 0, 0.1019, 0.25], ["Ba", "4e", 0, 0.644, 0.25], ["C", "8f", 0.2474, 0.3788, 0.2074], ["O", "8f", 0.1159, 0.1246, 0.6453], ["O", "8f", 0.1697, 0.274, 0.1436], ["O", "8f", 0.1925, 0.4862, 0.1197]], "relaxed_in": "r²SCAN", "starting_structure": "a calculated one from the Alexandria database"}, "ground_state": {"method": "r²SCAN", "program": "dft", "energy_above_hull_meV_per_atom": 28, "magnetic_order": "none"}, "notes_on_the_results": {"notes": ["The zone's boundary is listed only where a wave doubles the cell. The softest mode there has 62% of its kinetic energy on O and 33% on Ba. O moves furthest.", "The remaining notes are on the crystal's structure and ground state.", "The crystal lies 28 meV per atom above another structure of this formula, a measured one (COD 9013804) in space group Pnma."]}, "run_times": {"this_property": ["r²SCAN single point (20 atoms, 4×4×4 k-mesh): 25 s on 4 vCPUs (Intel Xeon).", "r²SCAN single point, 138 runs: from 6 s (20 atoms, 4×4×4 k-mesh) to 50 s (40 atoms, 32 k-points) on 16 vCPUs, summing to 58 min.", "r²SCAN DFPT permittivity and Born charges with their ground state (20 atoms, 36 k-points, further k-points of its own for the field's response): 9 s on 16 vCPUs (AMD EPYC).", "phonopy, phonon spectrum and thermal properties from given force constants (20 atoms): 5 s on 4 vCPUs (AMD EPYC).", "phonopy, phonon density of states from given force constants (20 atoms): 3 s on 4 vCPUs (AMD EPYC).", "phonopy, phonon dispersion from given force constants (20 atoms): 2 s on 4 vCPUs (AMD EPYC).", "Together these used 16 vCPU-hours."]}}